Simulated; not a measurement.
{"formula": "Sc3AuSi3", "space_group": "C2/m", "property": "relaxed structure and formation energy", "method": {"name": "r²SCAN", "program": "our DFT code", "known_error": "On alloys and other crystals with few anions or none in our tests, it missed measured formation enthalpies by 0.05 eV per atom and volumes by 1.5% on average. Its competing phases and elements may have used any of our builds. Put on one zero, their energies agreed within 0.13 meV per atom in nine of ten, but about one magnetic run in fifty ended in another state."}, "notes": ["A learned potential took the relaxation's first steps, and DFT finished it. No distortion of lower symmetry was looked for, except any that an order of spins or orbitals brings, so the crystal may be unstable against one.", "The values with spin–orbit coupling rest on a further run, with no atom moved. All the others leave it out. In our tests on six compounds, our DFT code and VASP differed by 0.01 eV per atom on average in the coupling's effect on the formation energy.", "The hull is built from a list of measured and predicted phases of these elements, in the same method. Most of those were relaxed by a learned potential and then loosely by DFT, which in a few left the potential's cell as it was.", "In our tests the cohesive energies of 22 transition metals missed by 0.4 eV per atom on average, and a compound carries its elements' errors in proportion.", "The states at the Fermi level are averaged over about 0.1 eV.", "A label such as Sc1 counts that element's sites, in the structure's order.", "The formation energy is relative to hcp Sc (ferromagnetic in r²SCAN, unlike the real metal; the moments lower that metal by about 40 meV per Sc atom), fcc Au and diamond Si."], "values": {"formation_energy_eV_per_atom": -0.814, "energy_above_hull_meV_per_atom": 28, "cohesive_energy_eV_per_atom": 5.03, "band_gap_eV": 0.0, "states_at_fermi_level_per_eV_per_atom": 0.45, "unenhanced_sommerfeld_coefficient_mJ_per_K2_per_mol_of_atoms": 1.07, "density_g_per_cm3": 5.51, "volume_Å3_per_atom": 17.92, "magnetic_order": "none", "formation_energy_with_spin_orbit_eV_per_atom": -0.828, "band_gap_with_spin_orbit_eV": 0.0, "states_at_fermi_level_with_spin_orbit_per_eV_per_atom": 0.44, "dimensions_of_bonding": 3, "is_polar": false, "nearest_neighbours_Å": {"Si–Si": 2.34, "Au–Si": 2.46, "Sc–Si": 2.76}, "neighbours": {"Sc1": "6 Si (2 at 2.81, 2 at 2.91 and 2 at 2.95 Å), 4 Au (1 at 2.91, 2 at 2.94 and 1 at 3.22 Å) and 5 Sc at 3.39 to 3.66 Å [1 more Si at 3.35 Å]", "Sc2": "7 Si at 2.79 to 3.00 Å and 8 Sc at 3.30 to 3.66 Å", "Sc3": "6 Si at 2.76 to 3.01 Å, 2 Au at 3.00 Å and 7 Sc at 3.30 to 3.58 Å", "Au": "4 Si (2 at 2.46, 1 at 2.51 and 1 at 2.68 Å) and 6 Sc at 2.91 to 3.22 Å", "Si1": "1 Si at 2.34 Å, 3 Au (2 at 2.46 and 1 at 2.68 Å) and 5 Sc (2 at 2.91, 1 at 2.92 and 2 at 2.95 Å)", "Si2": "2 Si at 2.43 and 2.44 Å (97° apart) and 7 Sc at 2.76 to 3.00 Å", "Si3": "1 Si at 2.43 Å, 1 Au at 2.51 Å and 7 Sc (2 at 2.80, 3 at 2.81 and 2 at 3.01 Å)"}, "shortest_distances_of_other_pairs_Å": {"Au–Au": 3.51}, "lowest_mixture_of_other_formulas": [{"formula": "ScSi", "space_group": "Cmcm", "share_of_atoms": 0.571, "formation_energy_eV_per_atom": -0.87, "structure_is_from": "the Materials Project"}, {"formula": "ScAuSi", "space_group": "P-6m2", "share_of_atoms": 0.429, "formation_energy_eV_per_atom": -0.805, "structure_is_from": "the Materials Project"}], "energy_above_that_mixture_meV_per_atom": 28}, "structure": {"cell": {"a": 10.019, "b": 4.086, "c": 13.02, "beta": 109.7}, "sites": [["Sc", "4i", 0.0226, 0, 0.3726], ["Sc", "4i", 0.1054, 0, 0.9261], ["Sc", "4i", 0.2359, 0, 0.2182], ["Au", "4i", 0.2608, 0, 0.6119], ["Si", "4i", 0.3775, 0, 0.4544], ["Si", "4i", 0.3862, 0, 0.9257], ["Si", "4i", 0.4819, 0, 0.7768]], "relaxed_in": "r²SCAN", "before_relaxation": {"source": "a calculated one from the Alexandria database", "space_group": "C2/m", "cell": {"a": 10.088, "b": 4.09, "c": 12.99, "beta": 109.54}, "sites": [["Sc", "4i", 0.0193, 0, 0.3715], ["Sc", "4i", 0.1061, 0, 0.9254], ["Sc", "4i", 0.2355, 0, 0.2183], ["Au", "4i", 0.264, 0, 0.6103], ["Si", "4i", 0.379, 0, 0.4523], ["Si", "4i", 0.3865, 0, 0.926], ["Si", "4i", 0.4843, 0, 0.7775]]}}, "notes_on_the_results": {"notes": ["Another structure of this formula, one built by analogy with a form of Sc₃PtSi₃, in space group Pnma, lies 23 meV per atom below the crystal. That structure has a formation energy of −0.837 eV per atom and 17.7 Å³ per atom, and is listed with 28 atoms in its primitive cell. On its own mesh of k-points, that structure's gap is zero in r²SCAN.", "No lower state came from starting with parallel or opposed spins."]}, "run_times": {"relaxation_and_ground_state": ["The learned potential PET-MAD, first guess at the structure, which DFT may not use (14 atoms): 11 s on 4 vCPUs (Intel Xeon).", "Our DFT code, r²SCAN single point, 3 runs (14 atoms): from 18 s to 23 s (both of those: 144 k-points, light settings) on 4 vCPUs, summing to 60 s.", "Our DFT code, r²SCAN single point, 9 runs: from 6 s (14 atoms, 144 k-points, spin-polarised, light settings) to 25 s (28 atoms, 72 k-points, spin-polarised, light settings) on 16 vCPUs, summing to 2.2 min.", "Our DFT code, r²SCAN relaxation (14 atoms, 144 k-points, 7 steps): 17 s on 16 vCPUs (AMD EPYC).", "Our DFT code, r²SCAN single point with band energies (14 atoms, 200 k-points, bands at 252 k-points): 20 s on 16 vCPUs (AMD EPYC).", "Our DFT code, r²SCAN single point with density of states (14 atoms, 98 k-points, 784-point k-mesh for the density of states): 13 s on 16 vCPUs (AMD EPYC).", "Our DFT code, r²SCAN+SOC single point with density of states (14 atoms, 98 k-points, 784-point k-mesh for the density of states): 53 s on 16 vCPUs (AMD EPYC).", "Together these used 67 vCPU-minutes."]}}